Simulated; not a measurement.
{"formula": "C40H24F4N2O8Ru2", "space_group": "P-1", "property": "magnetic ground state among collinear orders", "method": {"name": "r²SCAN+rVV10", "program": "dft", "known_error": "On metals with no moment on V to Ni or in an f shell in our tests, it told rightly whether a magnet has a net moment or is an antiferromagnet in 4 of 7, gave moments to 7 of 18 that have no magnetic order, and made weak magnets' moments several times too large. Its competing phases and elements may have used any of our builds. Put on one zero, their energies agreed within 0.13 meV per atom in nine of ten, but about one magnetic run in fifty ended in another state."}, "notes": ["The moments are spins alone, and a site's is that within a sphere whose radius is about 0.4 of its atom's shortest bond.", "This is the lowest state found from 17 collinear starts.", "Without a U, r²SCAN+rVV10 can turn an insulating salt or complex with moments into a metal.", "r²SCAN+rVV10 can give a metal moments that are too large, or that the real one lacks, and can choose the wrong order."], "caution": "Some of these results are doubtful; see the notes after them.", "structure": {"cell": {"a": 9.792, "b": 10.878, "c": 11.201, "alpha": 66.09, "beta": 66.02, "gamma": 65.06}, "sites": [["N", "2i", 0.1503, 0.4681, 0.0149], ["H", "2i", 0.0134, 0.8497, 0.1312], ["H", "2i", 0.1032, 0.4509, 0.5723], ["H", "2i", 0.1468, 0.9167, 0.8153], ["H", "2i", 0.1374, 0.4818, 0.2468], ["H", "2i", 0.253, 0.0704, 0.6677], ["H", "2i", 0.2632, 0.2247, 0.4299], ["H", "2i", 0.2726, 0.1516, 0.1397], ["H", "2i", 0.295, 0.7458, 0.6155], ["H", "2i", 0.3649, 0.3812, 0.6046], ["H", "2i", 0.3024, 0.906, 0.3781], ["H", "2i", 0.3853, 0.3831, 0.8151], ["H", "2i", 0.4327, 0.9218, 0.0827], ["Ru", "2i", 0.3882, 0.482, 0.0097], ["C", "2i", -0.0203, 0.0428, 0.1653], ["C", "2i", 0.0159, 0.5087, 0.1111], ["C", "2i", 0.0233, 0.512, 0.2335], ["C", "2i", 0.0564, 0.1228, 0.1682], ["C", "2i", 0.1108, 0.451, 0.6662], ["C", "2i", 0.0689, 0.9158, 0.1341], ["C", "2i", 0.1358, 0.4567, 0.9049], ["C", "2i", 0.2596, 0.4119, 0.6841], ["C", "2i", 0.2182, 0.0841, 0.1378], ["C", "2i", 0.2324, 0.8723, 0.1043], ["C", "2i", 0.2717, 0.4133, 0.8009], ["C", "2i", 0.306, 0.9571, 0.1058], ["C", "2i", 0.3513, 0.1104, 0.6043], ["C", "2i", 0.3278, 0.7378, 0.0693], ["C", "2i", 0.3572, 0.1966, 0.4727], ["C", "2i", 0.3926, 0.7875, 0.5531], ["C", "2i", 0.3961, 0.8757, 0.4219], ["C", "2i", 0.4754, 0.075, 0.6539], ["C", "2i", 0.4848, 0.2483, 0.3934], ["C", "2i", 0.4893, 0.3399, 0.2531], ["O", "2i", 0.2578, 0.6652, 0.065], ["O", "2i", 0.3809, 0.3604, 0.2058], ["O", "2i", 0.3998, 0.6061, 0.8134], ["O", "2i", 0.476, 0.7009, 0.0452], ["F", "2i", 0.0315, 0.7567, 0.7968], ["F", "2i", 0.4702, -0.0112, 0.7811]], "relaxed_in": "r²SCAN+rVV10", "starting_structure": "a measured one from the Crystallography Open Database"}, "values": {"magnetic_order": "ferromagnetic", "kind_of_order_is_decided_in_this_method": false, "net_moment_μB_per_formula_unit": 1.0, "magnetisation_T": 0.025, "site_moments_μB": {"Ru": 0.79}, "spin_polarisation_at_fermi_level_percent": -100, "whole_band_gap_of_the_insulating_spin_eV": 1.06}, "ground_state": {"method": "r²SCAN+rVV10", "program": "dft", "energy_above_hull_meV_per_atom": 269}, "notes_on_the_results": {"notes": ["The formula unit of a net moment is C20H12F2NO4Ru.", "The polarisation is averaged over about 0.1 eV, and is negative since it favours the minority spin.", "The crystal's relaxation moved far from the starting structure.", "Its volume ends 5% smaller than in the measured structure from which it began. The calculation leaves out thermal and zero-point expansion.", "The magnetic order is undecided, since the lowest states are too close to rank with confidence. One of them has opposed spins and no net moment, and the values are for another.", "The ground state's Fermi level lies less than 0.1 eV above a gap of about 0.6 eV, with 1 electron between them for every 80 atoms, and about 1.0 eV below a gap of about 0.4 eV, with 4 holes between them for every 80 atoms. It is a half-metal, with its gap in the majority spin.", "The ground state leaves out spin–orbit coupling, which is strong on Ru, and can change or remove the moments, and with them the order and any gap."]}}